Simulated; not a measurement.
{"material": "amorphous SiO₂/largely crystalline HfO₂ with an oxide layer of 75% Li and 25% Ga", "family": "dipole layers between amorphous silica and largely crystalline hafnia", "design": {"dopant": "Li", "codopant": "Ga", "share": 25}, "added_cations_1e14_per_cm2": {"Ga": 1.81, "Li": 5.44}, "method": "Learned potentials made this structure. NEP89 quenched the two films, and PET-MAD relaxed them, and then, with every mass set to 25 u, melted the middle of the stack at 5000 K, held it at 3200 K for 4.5 ps, cooled it to 1400 K in 9 ps and then to 100 K, and relaxed it. r²SCAN at 500 eV (PAW, Γ point, dipole correction) then relaxed it for up to 12 steps, towards 0.12 eV/Å. Atoms tagged 0 stayed where the potentials put them, and those tagged 2 moved as one body. The undoped stacks' and crystalline oxides' values were calculated beforehand in the DFT code, with the same PAW files. A threshold shift is the vacuum step of a blank, which is the same stack with a layer of HfO₂, less this stack's.", "check_against_measurements": "This method missed its check: for six elements, differences between mean shifts were 0.32 V off, where 0.25 was allowed and predicting no change gives 0.44. That supports a large change's direction, and not its size. The other quantities are unchecked. No measured shift was compared for Ga. No measured shift was compared for Li.", "limits": "There is no silicon channel, gate metal or fixed charge, and the layer was put at the interface by hand. The potentials have no explicit long-range electrostatics. PET-MAD's energies favour large dipoles more than r²SCAN's do, so it probably exaggerates differences between layers. The slab's free faces can set its gap. The melt's height is fixed by an assumed volume for each oxide, which the added thickness mostly repeats.", "note": "This is one small glass. Its step scatters from glass to glass by 0.6 to 1.2 V, depending on the layer, so only the mean of many is a prediction. A state's shares are as the DFT code divides it among the atoms, and another division would give other shares.", "zero_of_the_shifts": "The blank only adds HfO₂ to HfO₂, which should shift nothing, yet its vacuum step lies 0.26 ± 0.05 V from that of the stack with no layer, for an unknown cause. So the zero of these shifts is unsure by about that much, and those from the blank were mostly more negative than the measured ones.", "threshold_shift_of_all_cells_V": {"mean": -0.715, "standard_error": 0.075, "cells": 126, "mean_from_the_stack_with_no_layer": -0.449}, "r2SCAN": {"vacuum_step_hafnia_less_silica_eV": -2.104, "slab_gap_eV": 3.474, "highest_filled_state_shares": {"O": 0.92, "Si": 0.03, "Hf": 0.01, "Ga": 0.01, "Li": 0.03}, "lowest_empty_state_shares": {"O": 0.4, "Si": 0.0, "Hf": 0.6, "Ga": 0.0, "Li": 0.0}, "threshold_shift_V": 1.154, "largest_force_left_eV_per_angstrom": 0.066, "dopants": {"Ga": {"effective_coordination_number": 3.97, "oxygen_bond_angstrom": 1.832, "share_of_its_oxygens_on_Si": 0.38, "share_of_its_oxygens_on_Hf": 0.62}, "Li": {"effective_coordination_number": 3.15, "oxygen_bond_angstrom": 1.956, "share_of_its_oxygens_on_Si": 0.33, "share_of_its_oxygens_on_Hf": 0.78}}, "Si_O_Si_bridges": 45, "oxygens_on_one_Si": 6, "O_O_bonds": 0}, "structure_from_the_learned_potentials": {"cell_angstrom": [10.5, 10.5, 28.0], "elements": "O O O O Si O O Si O O O Si O O Si O O Si O O O O O O O O O O Si O Si O Si O O Si O Si O O O O Si O Si O O Si O O Si Si Si O O Si O O O O O Si Si O Si Si O Si Si Si O O O O O O O O O O Hf Hf Hf Hf Hf O Hf O O Hf Hf O O O O O O O O Hf O O O Hf Hf O Hf O O Hf Hf O Hf O O Hf O O O O O O Hf O O Hf Hf Hf O O Hf Hf Hf O Hf O O O O O O O O O Ga Li Li O Li O O O Ga O Li Li Li O", "tags": "01000010101100001000110010110110011101110110101010101000111111100011011021212121222121112212122222112212122111122221211112211211211122221111122111111111111111", "positions_angstrom": [[1.927, 1.31, 7.832], [8.074, 9.31, 12.365], [3.949, 4.829, 6.06], [0.362, 1.265, 5.711], [1.901, 1.433, 6.199], [4.692, 8.739, 5.576], [4.783, 6.597, 14.335], [2.369, 4.428, 6.19], [0.633, 2.376, 12.931], [0.579, 6.617, 7.634], [8.864, 5.942, 11.674], [5.042, 5.934, 12.889], [9.398, 4.539, 7.411], [5.057, 4.369, 8.261], [8.849, 8.543, 6.256], [2.846, 0.21, 5.684], [0.934, 9.224, 12.163], [0.757, 1.27, 8.948], [10.086, 7.746, 5.535], [2.122, 8.178, 6.055], [9.513, 0.797, 11.59], [6.471, 6.595, 12.376], [7.41, 8.107, 5.623], [7.438, 3.297, 8.637], [5.282, 2.65, 10.004], [5.612, 6.641, 6.87], [4.796, 7.934, 9.728], [2.224, 7.891, 10.283], [5.364, 5.053, 6.83], [9.33, 3.448, 11.39], [4.251, 2.979, 13.089], [6.166, 9.104, 7.694], [8.04, 3.655, 7.16], [0.668, 4.98, 12.474], [0.081, 5.12, 9.762], [8.72, 8.345, 9.412], [9.86, 1.13, 8.143], [10.308, 2.173, 11.543], [4.625, 1.606, 12.157], [0.743, 2.284, 10.19], [2.357, 2.89, 5.637], [8.217, 9.834, 9.779], [7.367, 6.207, 11.096], [6.804, 4.389, 6.349], [1.475, 3.752, 13.244], [1.598, 4.3, 7.646], [3.859, 8.899, 12.041], [5.981, 8.136, 6.387], [6.954, 1.043, 11.226], [1.528, 5.65, 5.436], [5.428, 1.259, 10.774], [9.491, 1.085, 6.556], [6.108, 3.845, 9.372], [8.904, 10.156, 6.104], [3.611, 9.394, 7.882], [0.962, 7.053, 6.117], [5.225, 4.298, 12.928], [10.135, 8.12, 10.165], [7.607, 7.302, 9.935], [1.04, 10.297, 9.675], [6.623, 4.952, 10.41], [8.146, 10.486, 11.256], [3.72, 7.74, 10.946], [8.875, 8.168, 7.83], [4.966, 9.235, 8.773], [0.256, 5.11, 8.149], [3.955, 6.312, 11.702], [10.028, 4.914, 11.285], [3.306, 9.262, 6.283], [0.996, 8.928, 10.537], [5.042, 0.044, 9.766], [8.444, 2.309, 6.336], [2.487, 6.577, 22.502], [0.46, 0.108, 16.774], [2.482, 1.328, 22.505], [4.309, 10.227, 16.761], [5.984, 9.017, 22.561], [6.069, 5.674, 18.85], [4.232, 1.367, 20.551], [2.445, 0.187, 18.978], [9.485, 5.206, 21.031], [4.235, 2.621, 22.135], [0.736, 7.869, 22.133], [9.519, 4.413, 16.916], [7.733, 7.87, 22.132], [2.524, 7.749, 18.239], [0.883, 6.739, 18.44], [9.398, 0.442, 18.839], [7.734, 1.37, 20.55], [0.735, 2.619, 22.134], [0.861, 1.236, 18.275], [2.485, 9.018, 22.564], [7.536, 8.615, 17.673], [0.736, 4.091, 20.745], [0.731, 1.369, 20.549], [2.485, 3.769, 22.562], [9.483, 6.574, 22.503], [7.732, 6.62, 20.548], [4.149, 4.86, 17.024], [4.131, 8.478, 15.312], [5.983, 6.576, 22.503], [9.485, 3.765, 22.556], [9.866, 7.922, 17.942], [2.487, 10.456, 21.036], [9.235, 9.581, 16.881], [5.984, 1.328, 22.505], [5.984, 5.206, 21.032], [9.324, 3.441, 15.225], [9.511, 5.496, 18.873], [7.936, 6.88, 18.419], [4.198, 0.93, 18.254], [7.734, 9.343, 20.745], [5.985, 10.456, 21.035], [9.485, 9.014, 22.556], [5.985, 3.768, 22.56], [7.768, 2.228, 15.236], [4.232, 6.618, 20.546], [9.024, 9.164, 14.97], [6.014, 0.093, 18.931], [5.642, 2.488, 18.122], [4.957, 7.549, 16.986], [4.234, 4.091, 20.745], [4.234, 7.868, 22.133], [8.037, 3.231, 17.73], [4.128, 2.364, 14.538], [7.735, 2.621, 22.133], [7.505, 1.43, 18.499], [6.119, 4.227, 17.236], [4.235, 9.341, 20.746], [2.384, 5.191, 18.82], [2.266, 4.034, 16.815], [4.074, 6.498, 18.37], [9.486, 10.456, 21.033], [0.738, 9.342, 20.746], [2.485, 5.206, 21.032], [7.734, 4.092, 20.744], [7.112, 0.96, 13.94], [7.884, 0.731, 16.641], [6.42, 3.578, 15.449], [7.765, 5.705, 16.784], [0.469, 3.157, 17.653], [9.485, 1.324, 22.506], [0.734, 6.617, 20.548], [0.755, 5.623, 16.708], [7.456, 9.657, 14.076], [6.406, 6.979, 15.351], [1.444, 6.233, 14.77], [1.739, 4.134, 14.815], [5.932, 9.296, 17.205], [2.328, 7.811, 14.552], [2.762, 2.156, 17.321], [3.409, 10.151, 14.342], [2.441, 9.118, 13.205], [2.861, 3.561, 12.475], [3.219, 1.062, 15.489], [9.842, 8.967, 13.173], [4.952, 0.673, 13.855], [6.062, 8.881, 14.884]]}, "structure_after_r2SCAN": {"cell_angstrom": [10.5, 10.5, 28.0], "elements": "O O O O Si O O Si O O O Si O O Si O O Si O O O O O O O O O O Si O Si O Si O O Si O Si O O O O Si O Si O O Si O O Si Si Si O O Si O O O O O Si Si O Si Si O Si Si Si O O O O O O O O O O Hf Hf Hf Hf Hf O Hf O O Hf Hf O O O O O O O O Hf O O O Hf Hf O Hf O O Hf Hf O Hf O O Hf O O O O O O Hf O O Hf Hf Hf O O Hf Hf Hf O Hf O O O O O O O O O Ga Li Li O Li O O O Ga O Li Li Li O", "tags": "01000010101100001000110010110110011101110110101010101000111111100011011021212121222121112212122222112212122111122221211112211211211122221111122111111111111111", "positions_angstrom": [[1.927, 1.31, 7.832], [7.974, 9.307, 12.259], [3.949, 4.829, 6.06], [0.362, 1.265, 5.711], [1.901, 1.433, 6.199], [4.692, 8.739, 5.576], [4.669, 6.54, 14.263], [2.369, 4.428, 6.19], [0.555, 2.359, 12.894], [0.579, 6.617, 7.634], [8.806, 5.945, 11.66], [4.956, 5.894, 12.815], [9.398, 4.539, 7.411], [5.057, 4.369, 8.261], [8.849, 8.543, 6.256], [2.846, 0.21, 5.684], [0.846, 9.205, 12.115], [0.757, 1.27, 8.948], [10.086, 7.746, 5.535], [2.122, 8.178, 6.055], [9.462, 0.789, 11.541], [6.397, 6.579, 12.353], [7.41, 8.107, 5.623], [7.438, 3.297, 8.637], [5.244, 2.652, 9.971], [5.612, 6.641, 6.87], [4.766, 7.922, 9.706], [2.163, 7.87, 10.237], [5.364, 5.053, 6.83], [9.27, 3.443, 11.338], [4.155, 2.955, 13.018], [6.166, 9.104, 7.694], [8.04, 3.655, 7.16], [0.595, 4.977, 12.442], [0.056, 5.131, 9.756], [8.662, 8.358, 9.394], [9.86, 1.13, 8.143], [10.25, 2.169, 11.496], [4.559, 1.588, 12.108], [0.731, 2.289, 10.184], [2.357, 2.89, 5.637], [8.158, 9.86, 9.706], [7.312, 6.216, 11.075], [6.804, 4.389, 6.349], [1.402, 3.732, 13.171], [1.598, 4.3, 7.646], [3.795, 8.84, 12.012], [5.981, 8.136, 6.387], [6.928, 1.096, 11.173], [1.528, 5.65, 5.436], [5.392, 1.269, 10.743], [9.491, 1.085, 6.556], [6.101, 3.836, 9.36], [8.904, 10.156, 6.104], [3.611, 9.394, 7.882], [0.962, 7.053, 6.117], [5.138, 4.261, 12.847], [10.067, 8.127, 10.154], [7.547, 7.318, 9.92], [1.027, 10.291, 9.66], [6.599, 4.943, 10.402], [8.087, 10.507, 11.18], [3.661, 7.707, 10.889], [8.875, 8.168, 7.83], [4.966, 9.235, 8.773], [0.256, 5.11, 8.149], [3.892, 6.264, 11.614], [9.961, 4.915, 11.252], [3.306, 9.262, 6.283], [0.941, 8.914, 10.495], [5.027, 0.029, 9.769], [8.444, 2.309, 6.336], [2.294, 6.578, 22.353], [0.278, 0.121, 16.615], [2.29, 1.329, 22.356], [4.15, 10.195, 16.655], [5.792, 9.018, 22.412], [5.892, 5.631, 18.718], [4.039, 1.368, 20.402], [2.254, 0.176, 18.835], [9.292, 5.207, 20.881], [4.042, 2.622, 21.986], [0.543, 7.87, 21.983], [9.34, 4.405, 16.768], [7.541, 7.871, 21.983], [2.344, 7.71, 18.073], [0.697, 6.718, 18.286], [9.219, 0.426, 18.704], [7.541, 1.371, 20.401], [0.542, 2.62, 21.984], [0.674, 1.229, 18.126], [2.292, 9.019, 22.415], [7.375, 8.614, 17.569], [0.543, 4.092, 20.595], [0.538, 1.37, 20.4], [2.292, 3.77, 22.413], [9.29, 6.575, 22.354], [7.539, 6.62, 20.399], [3.967, 4.843, 16.905], [4.007, 8.433, 15.217], [5.79, 6.577, 22.353], [9.292, 3.766, 22.407], [9.687, 7.898, 17.791], [2.294, 10.457, 20.886], [9.073, 9.563, 16.748], [5.792, 1.328, 22.356], [5.792, 5.207, 20.882], [9.171, 3.422, 15.09], [9.319, 5.481, 18.729], [7.744, 6.86, 18.265], [4.01, 0.917, 18.108], [7.541, 9.344, 20.596], [5.792, 10.457, 20.886], [9.292, 9.015, 22.407], [5.792, 3.769, 22.41], [7.616, 2.208, 15.12], [4.04, 6.618, 20.396], [8.873, 9.107, 14.854], [5.83, 0.085, 18.794], [5.463, 2.47, 17.962], [4.837, 7.534, 16.906], [4.042, 4.092, 20.596], [4.041, 7.869, 21.983], [7.85, 3.204, 17.554], [3.981, 2.337, 14.462], [7.542, 2.622, 21.984], [7.317, 1.416, 18.348], [5.937, 4.208, 17.066], [4.042, 9.342, 20.597], [2.188, 5.17, 18.691], [2.088, 4.015, 16.717], [3.902, 6.474, 18.23], [9.293, 10.457, 20.884], [0.546, 9.343, 20.597], [2.292, 5.206, 20.883], [7.541, 4.093, 20.594], [6.957, 0.918, 13.856], [7.712, 0.694, 16.514], [6.27, 3.55, 15.298], [7.582, 5.7, 16.625], [0.278, 3.151, 17.533], [9.292, 1.325, 22.356], [0.541, 6.618, 20.399], [0.565, 5.607, 16.559], [7.314, 9.617, 13.954], [6.344, 6.964, 15.199], [1.282, 6.193, 14.624], [1.644, 4.122, 14.732], [5.767, 9.285, 17.127], [2.207, 7.757, 14.465], [2.569, 2.134, 17.186], [3.281, 10.115, 14.269], [2.346, 9.067, 13.126], [2.775, 3.542, 12.382], [3.002, 1.042, 15.361], [9.732, 8.945, 13.076], [4.813, 0.648, 13.802], [5.931, 8.844, 14.771]]}, "run_times": ["melt and quench of 2 cells with the learned potential PET-MAD, 64 runs (158 atoms): 2,067 to 6,569 s each on 4 vCPUs (AMD EPYC, Intel Xeon).", "r²SCAN relaxation, 126 runs (158 atoms): 96 to 869 s each on 16 vCPUs (AMD EPYC, Intel Xeon).", "HSE06 single point, 4 runs (158 atoms): 362 to 880 s each on 16 vCPUs (AMD EPYC, Intel Xeon)."]}